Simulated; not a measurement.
{"formula": "La2Mg12Ga7", "space_group": "P-3", "property": "plasma frequency and Fermi velocity", "method": {"name": "r²SCAN", "program": "The DFT code and BoltzTraP2 26.3.1", "known_error": "In our tests on 28 metals, its plasma frequencies missed the measured ones by 13% in the median and were mostly too high, most of all in the magnets Fe and FeSn, at 1.7 and 2.6 times the measured."}, "notes": ["BoltzTraP2 interpolated the bands from 677 irreducible k-points. The sums over the Fermi surface are at 300 K, without spin–orbit coupling. The plasma frequency is Drude's, unscreened. All electrons are taken to have one mean free path λ, which isn't calculated. Correlations that make electrons heavier are left out."], "structure": {"cell": {"a": 11.086, "c": 4.326}, "sites": [["La", "2d", "1/3", "2/3", 0.2409], ["Mg", "6g", 0.0444, 0.4295, 0.749], ["Mg", "6g", 0.1104, 0.264, 0.2501], ["Ga", "1a", 0, 0, 0], ["Ga", "6g", 0.131, 0.7093, 0.7468]], "relaxed_in": "r²SCAN", "starting_structure": "a calculated one from the Alexandria database"}, "values": {"plasma_frequency_eV": 3.16, "rms_fermi_velocity_1e5_m_per_s": 4.71, "resistivity_times_mean_free_path_1e-16_ohm_m2": 24.3, "lowest_plasma_frequency_eV": 2.56, "highest_plasma_frequency_eV": 4.1, "resistivity_times_mean_free_path_along_best_axis_1e-16_ohm_m2": 15.2, "resistivity_times_mean_free_path_along_worst_axis_1e-16_ohm_m2": 34.8}, "ground_state": {"method": "r²SCAN", "program": "dft", "energy_above_hull_meV_per_atom": 27, "magnetic_order": "none"}, "notes_on_the_results": {"notes": ["The plasma frequency is 2.56 eV in the ab plane and 4.10 along c, with a root mean square of 3.16. On their own k-mesh, these sums have 0.38 states per eV and atom at the Fermi level.", "The resistivity times λ is 34.8 × 10⁻¹⁶ Ω m² in the ab plane and 15.2 along c, with a harmonic mean of 24.3."]}, "run_times": {"this_property": ["r²SCAN single point with band energies, 7 runs (21 atoms, 96 k-points): from 17 s (bands at 38 k-points) to 2.6 min (bands at 320 k-points) on 16 vCPUs, summing to 7.6 min.", "BoltzTraP2, band interpolation and Boltzmann transport, 4 runs (21 atoms, 10 bands): from 2 s (38 irreducible k-points) to 5 s (677 irreducible k-points) on 4 vCPUs (AMD EPYC), summing to 13 s.", "Together these used 2.0 vCPU-hours."]}}